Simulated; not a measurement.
{"formula": "Ca3CoO6", "space_group": "C2", "property": "electric field gradients and quadrupole couplings", "method": {"name": "r²SCAN+U (U = 2.3 eV on Co)", "program": "dft", "known_error": "In our tests on 74 crystals, none a known magnet or with a U, 83 quadrupole couplings lay typically 10% from the measured ones, but small ones can be far off, and in four salts with nearly degenerate d orbitals Fe's Mössbauer splittings were mostly 1.6 to 3 times too large."}, "notes": ["The gradients are for atoms at rest. Vzz is the tensor's principal value of largest size. A coupling is the size of eQVzz/h, for the isotope's tabulated quadrupole moment Q (Stone, IAEA, INDC(NDS)-0833, 2021). A site's number counts its element's sites in the structure's order.", "The gradients are those of the magnetic state, whose order, uneven filling of the orbitals or slight distortion can give a site a gradient or an asymmetry that the structure's symmetry forbids. Where it makes a site's atoms differ, the largest is given. An NQR line leaves out the hyperfine field of that order, which would split it.", "The remaining notes are on the crystal's structure and ground state.", "In our tests on oxides, the gap in r²SCAN with a U missed measured ones by 0.5 eV on average, and was about as often too wide as too narrow.", "r²SCAN+U can choose the wrong magnetic order, or give one to a crystal that really has none."], "caution": "Some of these results are doubtful; see the notes after them.", "structure": {"cell": {"a": 15.101, "b": 8.778, "c": 9.126, "beta": 123.79}, "sites": [["Ca", "2a", 0, 0, 0], ["Ca", "2b", 0, 0.4849, 0.5], ["Ca", "4c", 0.075, 0.6709, 0.2473], ["Ca", "4c", 0.0755, 0.1748, 0.7494], ["Ca", "4c", 0.1721, 0.0254, 0.4953], ["Ca", "4c", 0.1792, 0.527, 0.0037], ["Ca", "4c", 0.2469, 0.697, 0.7474], ["Co", "4c", 0.1249, 0.8441, 0.8819], ["Co", "4c", 0.1322, 0.3481, 0.3815], ["O", "4c", 0.007, 0.9178, 0.2647], ["O", "4c", 0.0155, 0.4242, 0.7782], ["O", "4c", 0.0831, 0.6613, 0.7326], ["O", "4c", 0.0862, 0.188, 0.2328], ["O", "4c", 0.0898, 0.2457, 0.5118], ["O", "4c", 0.0903, 0.7488, 0.0177], ["O", "4c", 0.1549, 0.9439, 0.7213], ["O", "4c", 0.1608, 0.0244, 0.0124], ["O", "4c", 0.1605, 0.5136, 0.5092], ["O", "4c", 0.1694, 0.4514, 0.2358], ["O", "4c", 0.2336, 0.7734, 0.485], ["O", "4c", 0.2413, 0.2813, 0.9931]], "relaxed_in": "r²SCAN+U (U = 2.3 eV on Co)", "starting_structure": "a calculated one from the Materials Project"}, "values": {"sites": {"Ca1": {"Vzz_1e21_V_per_m2": -3.46, "asymmetry": 0.16, "isotope": "43Ca", "quadrupole_coupling_size_MHz": 3.41, "highest_NQR_line_MHz": 0.729}, "Ca2": {"Vzz_1e21_V_per_m2": 1.86, "asymmetry": 0.81, "isotope": "43Ca", "quadrupole_coupling_size_MHz": 1.83, "highest_NQR_line_MHz": 0.365}, "Ca3": {"Vzz_1e21_V_per_m2": -2.01, "asymmetry": 0.65, "isotope": "43Ca", "quadrupole_coupling_size_MHz": 1.98, "highest_NQR_line_MHz": 0.406}, "Ca4": {"Vzz_1e21_V_per_m2": -3.48, "asymmetry": 0.24, "isotope": "43Ca", "quadrupole_coupling_size_MHz": 3.43, "highest_NQR_line_MHz": 0.731}, "Ca5": {"Vzz_1e21_V_per_m2": -2.94, "asymmetry": 0.19, "isotope": "43Ca", "quadrupole_coupling_size_MHz": 2.9, "highest_NQR_line_MHz": 0.619}, "Ca6": {"Vzz_1e21_V_per_m2": -2.33, "asymmetry": 0.8, "isotope": "43Ca", "quadrupole_coupling_size_MHz": 2.29, "highest_NQR_line_MHz": 0.458}, "Ca7": {"Vzz_1e21_V_per_m2": -2.68, "asymmetry": 0.16, "isotope": "43Ca", "quadrupole_coupling_size_MHz": 2.64, "highest_NQR_line_MHz": 0.564}, "Co1": {"Vzz_1e21_V_per_m2": 9.71, "asymmetry": 0.08, "Vzz_axis": "towards a neighbouring O", "isotope": "59Co", "quadrupole_coupling_size_MHz": 98.6, "highest_NQR_line_MHz": 21.1}, "Co2": {"Vzz_1e21_V_per_m2": 10.6, "asymmetry": 0.24, "Vzz_axis": "towards a neighbouring O", "isotope": "59Co", "quadrupole_coupling_size_MHz": 107, "highest_NQR_line_MHz": 22.8}, "O1": {"Vzz_1e21_V_per_m2": 7.71, "asymmetry": 0.46, "isotope": "17O", "quadrupole_coupling_size_MHz": 4.77, "highest_NQR_line_MHz": 1.38}, "O2": {"Vzz_1e21_V_per_m2": 11.5, "asymmetry": 0.9, "isotope": "17O", "quadrupole_coupling_size_MHz": 7.09, "highest_NQR_line_MHz": 1.91}, "O3": {"Vzz_1e21_V_per_m2": 9.79, "asymmetry": 0.89, "isotope": "17O", "quadrupole_coupling_size_MHz": 6.06, "highest_NQR_line_MHz": 1.63}, "O4": {"Vzz_1e21_V_per_m2": 8.0, "asymmetry": 0.53, "isotope": "17O", "quadrupole_coupling_size_MHz": 4.95, "highest_NQR_line_MHz": 1.41}, "O5": {"Vzz_1e21_V_per_m2": 14.5, "asymmetry": 0.12, "isotope": "17O", "quadrupole_coupling_size_MHz": 8.96, "highest_NQR_line_MHz": 2.68}, "O6": {"Vzz_1e21_V_per_m2": 13.3, "asymmetry": 0.33, "isotope": "17O", "quadrupole_coupling_size_MHz": 8.24, "highest_NQR_line_MHz": 2.42}, "O7": {"Vzz_1e21_V_per_m2": 11.4, "asymmetry": 0.93, "isotope": "17O", "quadrupole_coupling_size_MHz": 7.05, "highest_NQR_line_MHz": 1.89}, "O8": {"Vzz_1e21_V_per_m2": 14.6, "asymmetry": 0.08, "isotope": "17O", "quadrupole_coupling_size_MHz": 9.02, "highest_NQR_line_MHz": 2.7}, "O9": {"Vzz_1e21_V_per_m2": 8.92, "asymmetry": 0.14, "isotope": "17O", "quadrupole_coupling_size_MHz": 5.52, "highest_NQR_line_MHz": 1.65}, "O10": {"Vzz_1e21_V_per_m2": 9.29, "asymmetry": 0.93, "isotope": "17O", "quadrupole_coupling_size_MHz": 5.75, "highest_NQR_line_MHz": 1.54}, "O11": {"Vzz_1e21_V_per_m2": 14.1, "asymmetry": 0.31, "isotope": "17O", "quadrupole_coupling_size_MHz": 8.71, "highest_NQR_line_MHz": 2.57}, "O12": {"Vzz_1e21_V_per_m2": 9.07, "asymmetry": 0.25, "isotope": "17O", "quadrupole_coupling_size_MHz": 5.62, "highest_NQR_line_MHz": 1.66}}}, "ground_state": {"method": "r²SCAN+U", "program": "dft", "energy_above_hull_meV_per_atom": 168, "magnetic_order": "ferromagnetic", "kind_of_order_is_decided_in_this_method": false}, "notes_on_the_results": {"notes": ["By Löwdin's projections, Co1's d orbitals hold 6.99 electrons, and dxy + dx²−y² − (dxz + dyz)/2 − dz² is +0.51, with z along the axis of Vzz; Co2's d orbitals hold 6.98 electrons, and dxy + dx²−y² − (dxz + dyz)/2 − dz² is +0.52, with z along the axis of Vzz. These counts move charge from anions to cations, so they compare only between sites with like neighbours, and to about 0.03 electron. A positive imbalance makes Vzz more positive, but uneven p orbitals, which aren't counted, often outweigh it.", "Where the asymmetry is near 1, Vzz's sign and axis say little.", "The remaining notes are on the crystal's structure and ground state.", "The magnetic order is undecided, since the lowest states are too close to rank with confidence.", "The gap depends on the order: in r²SCAN+U and on the same k-points, another state, with opposed spins and no net moment, has a gap that is 0.06 eV wider.", "The electrons with a U may settle in several states, and this is the lowest that a search found in this cell."]}, "run_times": {"this_property": ["r²SCAN+U single point with electric field gradients (40 atoms, 96 k-points, spin-polarised): 3.3 min on 16 vCPUs (AMD EPYC).", "r²SCAN+U single point (40 atoms, 96 k-points, spin-polarised): 4.5 min on 16 vCPUs (AMD EPYC).", "Together these used 2.1 vCPU-hours."]}}